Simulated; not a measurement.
{"formula": "ScHf2Rh3", "space_group": "P4/mmm", "property": "optical response and colour of a metal", "method": {"name": "r²SCAN", "program": "dft", "known_error": "In our tests on 21 metals, its reflectance near 633 nm missed the measured one by 4 percentage points in the median, but by 19 to 28 in copper, TiN and AuAl₂, and in an earlier test by 38 in VN."}, "notes": ["The spectrum is that of independent particles, without local fields or spin–orbit coupling. The free electrons' damping isn't calculated, but taken as 0.1 eV. The transitions between bands are smeared by 0.1 eV, and their lifetimes, which would smooth peaks and dips, are left out.", "A reflectance is a flat surface's at normal incidence, and the colour is that of its mirror reflection in daylight. They and ε are means over polarisations. The film is free-standing and has that mean ε, and the sunlight is AM1.5G. The sphere is far smaller than the wavelength, and a value for a range is a mean over photon energy. The dip is the lowest clear local minimum from 390 to 750 nm, and its place is only rough.", "The lowest plasmon is taken as the first energy at which ε₁ rises through zero with an ε₂ under 2, or under 5 if that zero is sharp. The strongest peak of energy loss can lie far higher. Over 8 eV ε₁ often grazes zero, so the plasmon can be many eV wide, and another zero could have counted. Its energy hasn't been tested against measurement."], "values": {"unscreened_plasma_energy_of_free_electrons_eV": 5.87, "least_unscreened_plasma_energy_over_polarisations_eV": 5.61, "polarisation_of_plasmon_and_onset": "along c", "lowest_plasmon_eV": 11.94, "interband_onset_eV": null, "reflectance_percent": {"450 nm": 31, "550 nm": 36, "633 nm": 52, "650 nm": 54}, "permittivity_at_633_nm": {"ε1": -3.5, "ε2": 11}, "dip_in_reflectance": {"wavelength_nm": 460, "reflectance_percent": 31}, "interband_ε2": {"0.5 eV": 51, "0.75 eV": 21, "1 eV": 11, "1.25 eV": 10, "1.5 eV": 10, "2 eV": 9.4, "3 eV": 7.8, "5 eV": 13}, "plasmonic_quality_−ε1/ε2_at_633_nm": 0.34, "colour_CIELAB": {"L*": 69, "a*": 12, "b*": 10, "C*": 16}, "sunlight_absorbed_by_an_opaque_piece_percent": 42, "daylight_through_a_10_nm_film_percent": 47, "width_of_hyperbolic_range_eV": 0.0, "absorption_of_a_small_sphere_in_water_um2_per_um3": {"400 to 700 nm": 20, "700 to 1350 nm": 8.0}, "mean_interband_ε2_from_800_to_2500_nm": 17}, "structure": {"cell": {"a": 3.206, "c": 9.969}, "sites": [["Sc", "1a", 0, 0, 0], ["Hf", "2g", 0, 0, 0.3315], ["Rh", "1d", 0.5, 0.5, 0.5], ["Rh", "2h", 0.5, 0.5, 0.1713]], "relaxed_in": "r²SCAN", "starting_structure": "a calculated one from the Alexandria database"}, "ground_state": {"method": "r²SCAN", "program": "dft", "energy_above_hull_meV_per_atom": 36, "magnetic_order": "none"}, "notes_on_the_results": {"notes": ["The free electrons' plasma energy is 5.87 eV (5.6 across c and 6.4 along c). The plasmon is given for light polarised along c, where the crystal conducts best. That polarisation's ε₁ first rises through zero at 2.27 eV, but with an ε₂ of 5.3 that is too damped to count as a plasmon. The lowest zero that is sharp, or has little loss, is the plasmon at 11.94 eV.", "Up to 8 eV, the mean ε₂ of the transitions between bands has a local peak of 21 at 4.4 eV. For light polarised along c, the ε₂ of the transitions between bands is already over 1 at 0.3 eV, the lowest energy that is looked at, so no onset is given. A clear window, in which it stays under 1 just above the plasmon, is looked for only where the plasmon lies under 5 eV.", "At 633 nm, depending on the polarisation, it reflects 51% across c and 56% along c, a contrast of 5 points.", "Between 0.5 and 5 eV, a small sphere of it in water absorbs with its most prominent peak at 2.16 eV, where its cross-section for each volume is 28 μm² per μm³ and ε is −1.7 + 5.8i for the polarisation that absorbs most. By 5 eV that cross-section has risen further, to 41. The sphere's plasmon needs ε₁ near −3.5 and a small ε₂.", "From 4.42 eV to 4.67 eV, ε₁ is negative for one polarisation and positive for another, and that is the widest of several such stretches. But to count as hyperbolic it has to be larger in size than ε₂ in both, and no such range is 0.05 eV wide. Within that stretch it comes nearest at 4.48 eV, where ε is −1.9 + 20i across c and 2.0 + 20i along c."]}, "run_times": {"this_property": ["r²SCAN single point with independent-particle optics (6 atoms, 588 k-points, 147-point k-mesh for the optics, 121 bands, k·p interpolation between the k-points): 64 s on 4 vCPUs (AMD EPYC)."]}}